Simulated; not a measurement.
{"formula": "CsCuNpTe3", "space_group": "Cmcm", "property": "relaxed structure and formation energy", "method": {"name": "r²SCAN+rVV10", "program": "dft", "known_error": "On compounds of Pa to Cm in our tests, with or without rVV10, it missed over 50 measured formation enthalpies by 0.07 to 0.08 eV per atom and 147 volumes by 2.2% on average."}, "notes": ["A learned potential took the relaxation's first steps, and DFT finished it. No distortion of lower symmetry was looked for, except any that an order of spins or orbitals brings, so the crystal may be unstable against one.", "The values with spin–orbit coupling rest on a further run, with no atom moved and the spins started along c. All the others leave it out. With Pa to Cm we haven't tested the coupling's effect on the formation energy against measurement, and it can differ much between functionals and between programs.", "The hull is built from a list of measured and predicted phases of these elements, in the same method. Most of those were relaxed by a learned potential and then loosely by DFT, which in a few left the potential's cell as it was.", "In our tests the cohesive energies of 22 transition metals missed by 0.4 eV per atom on average, and a compound carries its elements' errors in proportion.", "In our tests the cohesive energies of Th to Cm missed by up to 1 eV per atom.", "A label such as Te1 counts that element's sites, in the structure's order.", "The formation energy is relative to bcc Cs, fcc Cu, α-Np and trigonal Te.", "Our list of phases has no other structure of this formula, so none was compared.", "A partly filled 5f shell has several states in r²SCAN, and a calculation can end in one that is up to 0.1 eV per atom above the lowest, with another gap and another ranking of the magnetic orders.", "The moments on neptunium are the spins alone, without the orbital moment, which opposes the spin and is usually as large or larger. The real moments on neptunium, and their order, may be quite different, or they may vanish.", "Neptunium has no stable isotope, so this crystal is radioactive.", "Its gap is called direct or indirect in the zone of the magnetic cell, which is twice as large as the crystal's primitive cell and folds its bands.", "With moments on an open 5f shell, the gap in r²SCAN+rVV10 was typically one to two thirds of HSE06's in our tests, both without spin–orbit coupling, which may narrow them.", "r²SCAN+rVV10 can choose the wrong magnetic order, or give one to a crystal that really has none."], "caution": "Some of these results are doubtful; see the notes after them.", "structure": {"cell": {"a": 4.357, "b": 16.632, "c": 11.431}, "sites": [["Cs", "4c", 0, 0.2578, 0.25], ["Cu", "4c", 0, 0.5351, 0.25], ["Np", "4a", 0, 0, 0], ["Te", "4c", 0, 0.9434, 0.25], ["Te", "8f", 0, 0.3776, 0.56]], "relaxed_in": "r²SCAN+rVV10", "before_relaxation": {"source": "a calculated one from the Open Quantum Materials Database", "space_group": "Cmcm", "cell": {"a": 4.365, "b": 16.842, "c": 11.387}, "sites": [["Cs", "4c", 0, 0.2573, 0.25], ["Cu", "4c", 0, 0.5345, 0.25], ["Np", "4a", 0, 0, 0], ["Te", "4c", 0, 0.9425, 0.25], ["Te", "8f", 0, 0.3799, 0.5583]]}}, "values": {"formation_energy_eV_per_atom": -1.025, "energy_above_hull_meV_per_atom": 0, "cohesive_energy_eV_per_atom": 3.91, "band_gap_eV": 0.73, "gap_is_direct": false, "least_direct_gap_eV": 0.78, "density_g_per_cm3": 6.55, "volume_Å3_per_atom": 34.52, "magnetic_order": "antiferromagnetic", "kind_of_order_is_decided_in_this_method": true, "net_moment_μB_per_formula_unit": 0.0, "formation_energy_with_spin_orbit_eV_per_atom": -1.013, "band_gap_with_spin_orbit_eV": 0.69, "dimensions_of_bonding": 3, "is_polar": false, "nearest_neighbours_Å": {"Cu–Te": 2.61, "Np–Te": 3.01, "Cs–Te": 3.78}, "neighbours": {"Cs": "8 Te (2 at 3.78, 4 at 3.81 and 2 at 4.07 Å)", "Cu": "4 Te (2 at 2.61 and 2 at 2.66 Å) [CuTe₄ tetrahedron]", "Np": "6 Te (2 at 3.01 and 4 at 3.06 Å) [NpTe₆ octahedron]", "Te1": "2 Cu at 2.66 Å (110° apart), 2 Np at 3.01 Å and 2 Cs at 3.78 Å", "Te2": "1 Cu at 2.61 Å, 2 Np at 3.06 Å and 3 Cs (2 at 3.81 and 1 at 4.07 Å)"}, "shortest_distances_of_other_pairs_Å": {"Cu–Np": 3.64}, "lowest_mixture_of_other_formulas": [{"formula": "Cs2Np3Te6", "space_group": "C2/m", "share_of_atoms": 0.458, "formation_energy_eV_per_atom": -1.343, "structure_is_from": "Alexandria"}, {"formula": "CsCu2Te2", "space_group": "I4/mmm", "share_of_atoms": 0.417, "formation_energy_eV_per_atom": -0.524, "structure_is_from": "OQMD"}, {"formula": "NpTe2", "space_group": "Immm", "share_of_atoms": 0.125, "formation_energy_eV_per_atom": -1.203, "structure_is_by_analogy": true}], "energy_above_that_mixture_meV_per_atom": -40}, "notes_on_the_results": {"notes": ["Through its 4 Te, Cu shares edges with 4 Np, and corners with 2 Cu (Cu–Te–Cu 110°). Through its 6 Te, Np shares edges with 4 Cu and 2 Np, and corners with 2 Np (Np–Te–Np 144°). That count leaves out Cs.", "Spin–orbit coupling changes the gap by at most a third, and on average narrows the direct gaps by under a third of the least one, so the bands are taken not to be inverted by it. Its band edges weren't searched for again with spin–orbit coupling, so its gap with that may be too wide."]}, "run_times": {"relaxation_and_ground_state": ["The learned potential PET-OMat, first guess at the structure, which DFT may not use (12 atoms): 8 s on 4 vCPUs (Intel Xeon).", "r²SCAN+rVV10 single point (12 atoms, 24 k-points, spin-polarised): 3.0 min on 4 vCPUs (Intel Xeon).", "r²SCAN+rVV10 single point, 11 runs (spin-polarised): from 69 s (12 atoms, 96 k-points, light settings) to 5.0 min (24 atoms, 48 k-points, light settings) on 16 vCPUs, summing to 28 min.", "r²SCAN+rVV10 relaxation, 2 runs (spin-polarised): 7.8 min (24 atoms, 24 k-points, 5 steps) and 9.8 min (12 atoms, 120 k-points, 7 steps) on 16 vCPUs (Intel Xeon).", "r²SCAN+rVV10 single point with band energies, 4 runs (24 atoms, spin-polarised): from 1.9 min (16 k-points, bands at 15 k-points) to 6.9 min (60 k-points, bands at 87 k-points) on 16 vCPUs, summing to 20 min.", "r²SCAN+rVV10+SOC single point with band energies (24 atoms, 16 k-points, bands at 15 k-points): 39 min on 16 vCPUs (Intel Xeon).", "Together these used 28 vCPU-hours."]}}